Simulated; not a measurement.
{"formula": "ScAuIn", "space_group": "P6_3/mmc", "property": "electric field gradients and quadrupole couplings", "method": {"name": "r²SCAN", "program": "dft", "known_error": "These runs use's own PAW data, which differ from the ground state's."}, "notes": ["The gradients are for atoms at rest. Vzz is the tensor's principal value of largest size. A coupling is the size of eQVzz/h, for the isotope's tabulated quadrupole moment Q (Stone, IAEA, INDC(NDS)-0833, 2021).", "Spin–orbit coupling is left out, which can move the gradients at and beside Au and In. In our tests it moved some heavy elements' by next to nothing, and Bi's in Bi₂Se₃ by over half."], "caution": "Some of these results are doubtful; see the notes after them.", "structure": {"cell": {"a": 4.81, "c": 6.038}, "sites": [["Sc", "2c", "1/3", "2/3", 0.25], ["Au", "2d", "1/3", "2/3", 0.75], ["In", "2a", 0, 0, 0]], "relaxed_in": "r²SCAN", "starting_structure": "a calculated one from the Alexandria database"}, "values": {"sites": {"Sc": {"Vzz_1e21_V_per_m2": 1.04, "asymmetry": 0.0, "isotope": "45Sc", "quadrupole_coupling_size_MHz": 5.52, "highest_NQR_line_MHz": 1.18}, "Au": {"Vzz_1e21_V_per_m2": -6.31, "asymmetry": 0.0, "Vzz_axis": "along c (towards a neighbouring Sc)", "isotope": "197Au", "quadrupole_coupling_size_MHz": 83.4, "highest_NQR_line_MHz": 41.7}, "In": {"Vzz_1e21_V_per_m2": 3.49, "asymmetry": 0.0, "isotope": "115In", "quadrupole_coupling_size_MHz": 65.1, "highest_NQR_line_MHz": 10.9}}}, "ground_state": {"method": "r²SCAN", "program": "dft", "energy_above_hull_meV_per_atom": 55, "magnetic_order": "none"}, "notes_on_the_results": {"notes": ["At Au, a coarser mesh of k-points changes the gradient by 7%.", "By Löwdin's projections in the DFT code, Au's d orbitals hold 9.58 electrons, and dxy + dx²−y² − (dxz + dyz)/2 − dz² is −0.04, with z along the axis of Vzz. These counts move charge from anions to cations, so they compare only between sites with like neighbours, and to about 0.03 electron. A positive imbalance makes Vzz more positive, but uneven p orbitals, which aren't counted, often outweigh it.", "The gradient at Au is less sure than the known error says. Those of linear gold(I) were 11 to 38% too small, and those of square-planar gold(III) up to 1.9 mm/s off, most of all where the measured one is near zero.", "At Sc and In, a coarser mesh of k-points may change the gradient by up to a quarter, or by 0.04 × 10²¹ V/m² where it is small.", "The remaining notes are on the crystal's structure and ground state.", "The crystal lies 55 meV per atom above another structure of this formula, one built by analogy with a form of ScAuAl, in space group P-62c."]}, "run_times": {"this_property": ["r²SCAN single point with electric field gradients (6 atoms, 4,046 k-points): 58 s on 4 vCPUs (Intel Xeon).", "r²SCAN single point with electric field gradients on a coarser k-mesh as a check (6 atoms, 1,859 k-points): 21 s on 4 vCPUs (Intel Xeon).", "r²SCAN single point (6 atoms, 800 k-points): 7 s on 4 vCPUs (AMD EPYC).", "Together these used 5.7 vCPU-minutes."]}}